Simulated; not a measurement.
{"formula": "Ca2Pd3Ge4Si", "space_group": "P-4m2", "property": "optical response and colour of a metal", "method": {"name": "r²SCAN", "program": "dft", "known_error": "In our tests on 21 metals, its reflectance near 633 nm missed the measured one by 4 percentage points in the median, but by 19 to 28 in copper, TiN and AuAl₂, and in an earlier test by 38 in VN."}, "notes": ["The spectrum is that of independent particles, without local fields or spin–orbit coupling. The free electrons' damping isn't calculated, but taken as 0.1 eV. The transitions between bands are smeared by 0.1 eV, and their lifetimes, which would smooth peaks and dips, are left out.", "A reflectance is a flat surface's at normal incidence, and the colour is that of its mirror reflection in daylight. They and ε are means over polarisations. The film is free-standing and has that mean ε, and the sunlight is AM1.5G. The sphere is far smaller than the wavelength, and a value for a range is a mean over photon energy. The dip is the lowest clear local minimum from 390 to 750 nm, and its place is only rough.", "The lowest plasmon is taken as the first energy at which ε₁ rises through zero with an ε₂ under 2, or under 5 if that zero is sharp. The strongest peak of energy loss can lie far higher. Over 8 eV ε₁ often grazes zero, so the plasmon can be many eV wide, and another zero could have counted. Its energy hasn't been tested against measurement."], "values": {"unscreened_plasma_energy_of_free_electrons_eV": 4.38, "least_unscreened_plasma_energy_over_polarisations_eV": 3.03, "polarisation_of_plasmon_and_onset": "across c", "lowest_plasmon_eV": 14.46, "interband_onset_eV": null, "reflectance_percent": {"450 nm": 46, "550 nm": 49, "633 nm": 53, "650 nm": 54}, "permittivity_at_633_nm": {"ε1": -2.3, "ε2": 13}, "dip_in_reflectance": {"wavelength_nm": 480, "reflectance_percent": 44}, "interband_ε2": {"0.5 eV": 75, "0.75 eV": 50, "1 eV": 27, "1.25 eV": 22, "1.5 eV": 16, "2 eV": 13, "3 eV": 12, "5 eV": 7.6}, "plasmonic_quality_−ε1/ε2_at_633_nm": 0.17, "colour_CIELAB": {"L*": 75, "a*": 3, "b*": 3, "C*": 4}, "sunlight_absorbed_by_an_opaque_piece_percent": 42, "daylight_through_a_10_nm_film_percent": 33, "width_of_hyperbolic_range_eV": 0.0, "absorption_of_a_small_sphere_in_water_um2_per_um3": {"400 to 700 nm": 19, "700 to 1350 nm": 6.6}, "mean_interband_ε2_from_800_to_2500_nm": 35}, "structure": {"cell": {"a": 4.076, "c": 11.147}, "sites": [["Ca", "2g", 0, 0.5, 0.2497], ["Pd", "1a", 0, 0, 0], ["Pd", "2g", 0, 0.5, 0.6393], ["Ge", "1c", 0.5, 0.5, 0.5], ["Ge", "1d", 0, 0, 0.5], ["Ge", "2g", 0, 0.5, 0.8596], ["Si", "1b", 0.5, 0.5, 0]], "relaxed_in": "r²SCAN", "starting_structure": "a calculated one from the Alexandria database"}, "ground_state": {"method": "r²SCAN", "program": "dft", "energy_above_hull_meV_per_atom": 87, "magnetic_order": "none"}, "notes_on_the_results": {"notes": ["The free electrons' plasma energy is 4.38 eV (4.9 across c and 3.0 along c). The plasmon is given for light polarised across c, where the crystal conducts best. That polarisation's ε₁ first rises through zero at 2.54 eV, but with an ε₂ of 11 that is too damped to count as a plasmon. The lowest zero that is sharp, or has little loss, is the plasmon at 14.46 eV.", "For light polarised across c, the ε₂ of the transitions between bands is already over 1 at 0.3 eV, the lowest energy that is looked at, so no onset is given. A clear window, in which it stays under 1 just above the plasmon, is looked for only where the plasmon lies under 5 eV.", "At 633 nm, by axis, ε is −5.6 + 13i across c and 4.3 + 15i along c. Depending on the polarisation, it reflects 57% across c and 44% along c, a contrast of 13 points.", "The absorption of a small sphere of it in water has no strong, clear peak between 0.5 and 5 eV, but rises to 59 μm² per μm³ by 5 eV. The sphere's plasmon needs ε₁ near −3.5 and a small ε₂.", "From 1.49 eV to 2.53 eV, ε₁ is negative for one polarisation and positive for another, and that is the widest of several such stretches. But to count as hyperbolic it has to be larger in size than ε₂ in both, and no such range is 0.05 eV wide. Within that stretch it comes nearest at 2.04 eV, where ε is −4.1 + 13i across c and 4.7 + 15i along c."]}, "run_times": {"this_property": ["r²SCAN single point with independent-particle optics (10 atoms, 324 k-points, 162-point k-mesh for the optics, 149 bands, k·p interpolation between the k-points): 2.1 min on 4 vCPUs (AMD EPYC)."]}}